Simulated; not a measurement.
{"formula": "Mg4Pd3Ga", "space_group": "P4/mmm", "property": "plasma frequency and Fermi velocity", "method": {"name": "r²SCAN", "program": "The DFT code and BoltzTraP2 26.3.1", "known_error": "In our tests on 28 metals, its plasma frequencies missed the measured ones by 13% in the median and were mostly too high, most of all in the magnets Fe and FeSn, at 1.7 and 2.6 times the measured."}, "notes": ["BoltzTraP2 interpolated the bands from 363 irreducible k-points. The sums over the Fermi surface are at 300 K, without spin–orbit coupling. The plasma frequency is Drude's, unscreened. All electrons are taken to have one mean free path λ, which isn't calculated. Correlations that make electrons heavier are left out."], "values": {"plasma_frequency_eV": 6.58, "rms_fermi_velocity_1e5_m_per_s": 9.45, "resistivity_times_mean_free_path_1e-16_ohm_m2": 11.4, "lowest_plasma_frequency_eV": 6.29, "highest_plasma_frequency_eV": 6.72, "resistivity_times_mean_free_path_along_best_axis_1e-16_ohm_m2": 10.6, "resistivity_times_mean_free_path_along_worst_axis_1e-16_ohm_m2": 13.7}, "structure": {"cell": {"a": 3.195, "c": 12.773}, "sites": [["Mg", "2g", 0, 0, 0.1212], ["Mg", "2g", 0, 0, 0.3621], ["Pd", "1c", 0.5, 0.5, 0], ["Pd", "2h", 0.5, 0.5, 0.2443], ["Ga", "1d", 0.5, 0.5, 0.5]], "relaxed_in": "r²SCAN", "starting_structure": "a calculated one from the Alexandria database"}, "ground_state": {"method": "r²SCAN", "program": "dft", "energy_above_hull_meV_per_atom": 44, "magnetic_order": "none"}, "notes_on_the_results": {"notes": ["The plasma frequency is 6.72 eV in the ab plane and 6.29 along c, with a root mean square of 6.58. On their own k-mesh, these sums have 0.30 states per eV and atom at the Fermi level.", "The resistivity times λ is 10.6 × 10⁻¹⁶ Ω m² in the ab plane and 13.7 along c, with a harmonic mean of 11.4."]}, "run_times": {"this_property": ["r²SCAN single point with band energies, 2 runs (8 atoms, 324 k-points): 15 s (bands at 180 k-points) and 16 s (bands at 72 k-points) on 4 vCPUs (AMD EPYC).", "r²SCAN single point with band energies, 3 runs (8 atoms, 324 k-points): from 7 s (bands at 320 k-points) to 10 s (bands at 363 k-points) on 16 vCPUs, summing to 25 s.", "BoltzTraP2, band interpolation and Boltzmann transport, 3 runs (8 atoms, 5 bands): from 10 s (72 irreducible k-points) to 15 s (363 irreducible k-points) on 4 vCPUs (AMD EPYC), summing to 35 s.", "Together these used 11 vCPU-minutes."]}}